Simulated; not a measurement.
{"formula": "WAlSi", "space_group": "P3_212", "property": "relaxed structure and formation energy", "method": {"name": "r²SCAN", "program": "our DFT code", "known_error": "On alloys and other crystals with few anions or none in our tests, it missed measured formation enthalpies by 0.05 eV per atom and volumes by 1.5% on average. Its competing phases and elements may have used one too. Put on one zero, their energies agreed within 0.13 meV per atom in nine of ten, but about one magnetic run in fifty ended in another state."}, "notes": ["A learned potential took the relaxation's first steps, and DFT finished it. No distortion of lower symmetry was looked for, except any that an order of spins or orbitals brings, so the crystal may be unstable against one.", "The values with spin–orbit coupling rest on a further run, with no atom moved. All the others leave it out. In our tests on six compounds, our DFT code and VASP differed by 0.01 eV per atom on average in the coupling's effect on the formation energy.", "The hull is built from a list of measured and predicted phases of these elements, in the same method. Most of those were relaxed by a learned potential and then loosely by DFT, which in a few left the potential's cell as it was.", "In our tests the cohesive energies of 22 transition metals missed by 0.4 eV per atom on average, and a compound carries its elements' errors in proportion.", "The states at the Fermi level are averaged over about 0.1 eV.", "The formation energy is relative to bcc W, fcc Al and diamond Si."], "values": {"formation_energy_eV_per_atom": -0.251, "energy_above_hull_meV_per_atom": 0, "cohesive_energy_eV_per_atom": 5.66, "band_gap_eV": 0.0, "states_at_fermi_level_per_eV_per_atom": 0.49, "unenhanced_sommerfeld_coefficient_mJ_per_K2_per_mol_of_atoms": 1.16, "density_g_per_cm3": 9.34, "volume_Å3_per_atom": 14.16, "magnetic_order": "none", "formation_energy_with_spin_orbit_eV_per_atom": -0.234, "band_gap_with_spin_orbit_eV": 0.0, "states_at_fermi_level_with_spin_orbit_per_eV_per_atom": 0.49, "dimensions_of_bonding": 3, "is_polar": false, "nearest_neighbours_Å": {"Al–Si": 2.57, "W–Si": 2.59}, "neighbours": {"W": "5 Si (2 at 2.59, 2 at 2.72 and 1 at 2.74 Å), 5 Al (2 at 2.60, 2 at 2.70 and 1 at 2.78 Å) and 4 W (2 at 3.16 and 2 at 3.29 Å)", "Al": "5 Si (2 at 2.57, 1 at 2.66 and 2 at 2.76 Å) and 5 W (2 at 2.60, 2 at 2.70 and 1 at 2.78 Å)", "Si": "5 Al (2 at 2.57, 1 at 2.66 and 2 at 2.76 Å) and 5 W (2 at 2.59, 2 at 2.72 and 1 at 2.74 Å)"}, "shortest_distances_of_other_pairs_Å": {"Si–Si": 3.14, "Al–Al": 3.22}, "lowest_mixture_of_other_formulas": [{"formula": "W3Al2Si4", "space_group": "C2", "share_of_atoms": 0.75, "formation_energy_eV_per_atom": -0.273, "structure_is_by_analogy": true}, {"formula": "W3Al8", "space_group": "C2/m", "share_of_atoms": 0.218, "formation_energy_eV_per_atom": -0.2, "structure_is_by_analogy": true}, {"formula": "W3Al", "space_group": "Pm-3n", "share_of_atoms": 0.032, "formation_energy_eV_per_atom": -0.082, "structure_is_by_analogy": true}], "energy_above_that_mixture_meV_per_atom": 0}, "structure": {"cell": {"a": 4.727, "c": 6.584}, "sites": [["W", "3a", 0.1601, 0.8399, "2/3"], ["Al", "3a", 0.5, 0.5, "2/3"], ["Si", "3a", 0.8254, 0.1746, "2/3"]], "relaxed_in": "r²SCAN", "before_relaxation": {"source": "a calculated one, made by putting other elements into a structure from the Materials Project or the Crystallography Open Database and relaxing it with the learned potential PET-OMat", "space_group": "P3_212", "cell": {"a": 4.759, "c": 6.619}, "sites": [["W", "3a", 0.1584, 0.8416, "2/3"], ["Al", "3a", 0.4984, 0.5016, "2/3"], ["Si", "3a", 0.8245, 0.1755, "2/3"]]}}, "notes_on_the_results": {"notes": ["Another structure of this formula, one from Alexandria in space group Fdd2, lies 21 meV per atom above the crystal.", "The relaxed crystal is itself among the listed phases, one built by analogy with a form of MoAlGe.", "No lower state came from starting with parallel or opposed spins."]}, "run_times": {"relaxation_and_ground_state": ["The learned potential PET-MAD, first guess at the structure, which DFT may not use (9 atoms): 16 s on 4 vCPUs (AMD EPYC).", "Our DFT code, r²SCAN single point, 12 runs: from 4 s (9 atoms, 294 k-points, light settings) to 59 s (18 atoms, 162 k-points, spin-polarised, light settings) on 4 vCPUs, summing to 3.5 min.", "Our DFT code, r²SCAN single point (18 atoms, 192 k-points, spin-polarised, light settings): 10 s on 16 vCPUs (AMD EPYC).", "Our DFT code, r²SCAN relaxation (9 atoms, 384 k-points, 6 steps): 11 s on 4 vCPUs (Intel Xeon 6975P-C).", "Our DFT code, r²SCAN single point with band energies (9 atoms, 384 k-points, bands at 185 k-points): 31 s on 4 vCPUs (Intel Xeon Platinum 8488C).", "Our DFT code, r²SCAN single point with density of states (9 atoms, 180 k-points, 1,440-point k-mesh for the density of states): 30 s on 4 vCPUs (Intel Xeon Platinum 8488C).", "Our DFT code, r²SCAN+SOC single point with density of states (9 atoms, 180 k-points, 1,440-point k-mesh for the density of states): 28 s on 4 vCPUs (AMD EPYC 9R05).", "Together these used 24 vCPU-minutes."]}}